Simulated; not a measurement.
{"material": "amorphous MgSrO₂ on monolayer WSe₂", "family": "amorphous insulators on monolayer channels", "design": {"channel": "WSe2", "host": "Sr", "guest": "Mg", "share": 0.5, "nitrogen": 0}, "what": "one periodic stack of amorphous MgSrO₂ and monolayer WSe₂, with two interfaces", "formula": "Mg34Sr34W12H8O72Se24", "method": "A stack is periodic, with one perfect trigonal prismatic sheet of 12 formula units between the two faces of a film of the insulator. The film was melted and quenched alone by the learned potential PET-MAD, with every mass set to 25 u, and four hydrogens on each face, which extra anions balance (two H₂O in an oxide). Restraints kept it within 21 Å, the anions apart, and each hydrogen on an anion near its face. That potential, with D3's dispersion, laid the sheet on the film and set the stack's height. Then r²SCAN+rVV10 relaxed its atoms for up to about eight steps at Γ, and r²SCAN at one other k-point lined up the sheet and the film's middle by the potentials at their atoms. The insulator's edges are medians over 6 cells of the glass alone, which PET-MAD quenched and r²SCAN relaxed. They are from PBE0 with 1/ε∞ of exact exchange, in one snapshot of PET-MAD's zero-point and 300 K vibrations. The sheet is cut from the 2H crystal, as r²SCAN+rVV10 relaxes that. Its edges are the free sheet's in HSE06, each moved as spin–orbit coupling moves r²SCAN's. The code is our DFT code, but for the crystal, the spin–orbit shifts and the glass's ε∞, which are VASP's.", "check_against_measurements": {"summary": "This method failed its check, against 20 barriers for holes by photoemission on MoS₂ and WS₂ of one or more layers. A change of insulator was 1.31 eV off (root mean square), where 0.5 was allowed and predicting no change gives 1.28. The values were 1.0 eV off, and the worst, one each of TiO₂ and ZnO, 2.5 eV. Three changes of channel on silica were 0.95 eV off, against 0.57. Six conduction edges by internal photoemission were from 0.4 eV too low to 1.4 eV too high. These figures are from before hydrogen was tethered to the anions in the melt. The channel's gap, which the barrier for electrons subtracts, is unchecked, as are the density, the permittivity and the bonds.", "properties": {}}, "caveats": ["The barriers rest on the dipoles of the film's faces, which the potential and the assumed amount of hydrogen set, and the standard errors leave that out. The potential feels no long-range field, and nothing keeps a film unpolarised. So a stack's barriers are for the film's middle, between faces whose own can differ by 2 eV. An insulator that is grown on a sheet may meet it quite differently, and its screening of the sheet's gap isn't included.", "A stack has a gap if r²SCAN gives it over 0.3 eV at its one k-point. The others are averaged in, and the mean is unsound if they are the majority.", "By our own rule, a cell is partly crystallised if its cations' strongest Bragg peak is over half a perfect crystal's. Glassy ones have 0.15 to 0.4 of it, and some lie between.", "The hybrid's gaps of these glasses can miss those of real films by about 2 eV either way. Silica's is 9.9 eV against a measured 8.9 (Afanas'ev and Stesmans, 2000).", "The quick quench leaves defects in some films, such as molecules of water, or silicon with under four anions."], "this_stack": {"electron_barrier_ev": 2.37, "hole_barrier_ev": 0.786, "r2scan_gap_at_one_k_point_ev": 1.07}, "mean_of_all_stacks": {"electron_barrier_ev": 2.59, "hole_barrier_ev": 0.567, "percent_with_a_gap": 87.5}, "partly_crystallised": false, "strongest_bragg_peak_of_the_cations": 0.164, "closest_pair_across_without_hydrogen": {"atoms": "Se–O", "angstrom": 2.9}, "hydrogens_on_no_anion": 0, "oxygens_with_two_or_more_hydrogens": 0, "quench_ps": 15.3, "structure_from_learned_potential": {"lattice_angstrom": [[11.424, 0.0, 0.0], [-5.712, 9.894, 0.0], [0.0, 0.0, 27.561]], "sites_fractional": [["W", 0.1481, 0.6733, 0.0602], ["Se", 0.8132, 0.3363, 0.0017], ["Se", 0.8145, 0.3373, 0.1211], ["W", 0.3147, 0.0038, 0.0609], ["Se", 0.9804, 0.6699, 0.9995], ["Se", 0.9814, 0.6722, 0.1207], ["W", 0.1477, 0.1709, 0.0605], ["Se", 0.815, 0.8373, 0.9986], ["Se", 0.8132, 0.8397, 0.1169], ["W", 0.3154, 0.5049, 0.06], ["Se", 0.9836, 0.1729, 0.9991], ["Se", 0.9798, 0.17, 0.1199], ["W", 0.4805, 0.8372, 0.0594], ["Se", 0.1469, 0.5051, 0.0007], ["Se", 0.1482, 0.5055, 0.1195], ["W", 0.482, 0.3378, 0.0611], ["Se", 0.1484, 0.0044, 0.0007], ["Se", 0.1463, 0.003, 0.1207], ["W", 0.6466, 0.67, 0.0588], ["Se", 0.3159, 0.3369, 0.0005], ["Se", 0.3141, 0.3382, 0.1209], ["W", 0.8146, 0.0064, 0.0584], ["Se", 0.4802, 0.6701, 0.9989], ["Se", 0.4819, 0.6714, 0.12], ["W", 0.6466, 0.1697, 0.0608], ["Se", 0.314, 0.8387, 0.9995], ["Se", 0.3158, 0.8373, 0.1207], ["W", 0.8149, 0.5051, 0.0608], ["Se", 0.4806, 0.1713, 0.001], ["Se", 0.4813, 0.1704, 0.1214], ["W", 0.9814, 0.837, 0.0595], ["Se", 0.6478, 0.5019, 0.9998], ["Se", 0.6487, 0.5068, 0.1206], ["W", 0.9808, 0.3368, 0.0604], ["Se", 0.6464, 0.0051, 0.9989], ["Se", 0.6478, 0.0024, 0.1198], ["Mg", 0.0329, 0.9747, 0.6443], ["O", 0.0056, 0.0776, 0.2381], ["O", 0.3641, 0.9329, 0.3865], ["O", 0.5062, 0.5517, 0.3754], ["O", 0.7195, 0.4791, 0.372], ["Mg", 0.6152, 0.0139, 0.7349], ["Mg", 0.9024, 0.948, 0.7725], ["Sr", 0.0259, 0.3725, 0.6008], ["Sr", 0.352, 0.9597, 0.6686], ["Mg", 0.1695, 0.0136, 0.7432], ["Sr", 0.7769, 0.3323, 0.4092], ["O", 0.5806, 0.8698, 0.3414], ["O", 0.9964, 0.563, 0.5798], ["Mg", 0.756, 0.2996, 0.8404], ["O", 0.8542, 0.4104, 0.4862], ["O", 0.0947, 0.9701, 0.3466], ["O", 0.4612, 0.8257, 0.7402], ["Mg", 0.2795, 0.7839, 0.7693], ["O", 0.8113, 0.0594, 0.7271], ["Sr", 0.0488, 0.886, 0.26], ["Sr", 0.6977, 0.6133, 0.4356], ["O", 0.0158, 0.1391, 0.6306], ["Sr", 0.0333, 0.6263, 0.6682], ["O", 0.7043, 0.6325, 0.8772], ["O", 0.1775, 0.6679, 0.4674], ["Sr", 0.0511, 0.8569, 0.4434], ["O", 0.7973, 0.745, 0.7756], ["O", 0.2581, 0.4409, 0.4449], ["Sr", 0.7557, 0.9197, 0.258], ["O", 0.0462, 0.7041, 0.3751], ["Sr", 0.099, 0.8069, 0.5725], ["O", 0.2364, 0.5886, 0.7769], ["O", 0.5794, 0.7218, 0.6225], ["O", 0.1175, 0.2567, 0.7599], ["Sr", 0.4626, 0.5123, 0.8841], ["O", 0.6596, 0.1286, 0.7948], ["Mg", 0.2127, 0.2206, 0.6161], ["Sr", 0.3851, 0.3034, 0.4561], ["O", 0.2012, 0.9622, 0.5093], ["O", 0.3086, 0.5589, 0.5412], ["Mg", 0.431, 0.7993, 0.3876], ["O", 0.8757, 0.0633, 0.3361], ["Sr", 0.3527, 0.603, 0.6806], ["Sr", 0.3741, 0.9258, 0.4753], ["Sr", 0.1147, 0.6065, 0.294], ["O", 0.1938, 0.4037, 0.8933], ["Mg", 0.3262, 0.6228, 0.4734], ["O", 0.2653, 0.7354, 0.6384], ["O", 0.6876, 0.1099, 0.2432], ["Sr", 0.0238, 0.2605, 0.2937], ["Mg", 0.6633, 0.5431, 0.7709], ["O", 0.2342, 0.0534, 0.8884], ["O", 0.7064, 0.4216, 0.8071], ["Mg", 0.1589, 0.887, 0.85], ["Sr", 0.1243, 0.175, 0.8525], ["Mg", 0.0846, 0.4096, 0.7569], ["Mg", 0.8381, 0.1397, 0.7943], ["O", 0.9076, 0.806, 0.6163], ["O", 0.9217, 0.7002, 0.5075], ["Sr", 0.4552, 0.4858, 0.5784], ["O", 0.4923, 0.0144, 0.583], ["O", 0.791, 0.2313, 0.5982], ["O", 0.8302, 0.8587, 0.4319], ["O", 0.5972, 0.5212, 0.5111], ["Mg", 0.873, 0.6327, 0.3424], ["Sr", 0.4726, 0.9689, 0.2919], ["O", 0.0002, 0.9777, 0.7112], ["Mg", 0.4836, 0.1289, 0.3932], ["Mg", 0.3102, 0.4833, 0.3762], ["Mg", 0.1132, 0.5875, 0.4012], ["Sr", 0.7649, 0.0181, 0.6194], ["Sr", 0.758, 0.7497, 0.5478], ["Sr", 0.4971, 0.3429, 0.6829], ["Mg", 0.6151, 0.182, 0.62], ["Mg", 0.9854, 0.7668, 0.7784], ["O", 0.1401, 0.134, 0.434], ["O", 0.8668, 0.4415, 0.8912], ["O", 0.3576, 0.3237, 0.8316], ["O", 0.5584, 0.3147, 0.6038], ["Sr", 0.7561, 0.4589, 0.5536], ["Mg", 0.4411, 0.6648, 0.781], ["O", 0.5717, 0.4225, 0.2762], ["O", 0.2326, 0.8498, 0.2828], ["O", 0.7593, 0.9538, 0.5312], ["O", 0.828, 0.9889, 0.8306], ["Sr", 0.4429, 0.1717, 0.8209], ["O", 0.164, 0.4612, 0.2403], ["O", 0.3264, 0.8997, 0.8266], ["Mg", 0.7028, 0.9145, 0.46], ["Sr", 0.0376, 0.0718, 0.5162], ["O", 0.014, 0.6945, 0.8381], ["Mg", 0.2126, 0.1612, 0.3654], ["Sr", 0.7602, 0.1759, 0.5128], ["O", 0.5702, 0.6756, 0.2644], ["Sr", 0.0138, 0.2468, 0.4208], ["Mg", 0.7243, 0.7851, 0.8415], ["Mg", 0.7182, 0.6181, 0.2643], ["Sr", 0.0966, 0.5365, 0.8559], ["O", 0.5888, 0.128, 0.6875], ["Mg", 0.003, 0.1586, 0.7032], ["O", 0.2791, 0.6345, 0.364], ["O", 0.5287, 0.7268, 0.842], ["Mg", 0.3178, 0.333, 0.7639], ["O", 0.6073, 0.1749, 0.8861], ["O", 0.0149, 0.4173, 0.6931], ["Sr", 0.7446, 0.7276, 0.6837], ["Sr", 0.4353, 0.7821, 0.5765], ["Sr", 0.3849, 0.4587, 0.2552], ["O", 0.4816, 0.5289, 0.7471], ["O", 0.8325, 0.7685, 0.2201], ["Mg", 0.9039, 0.9242, 0.3645], ["O", 0.7985, 0.756, 0.3251], ["Sr", 0.544, 0.9429, 0.8553], ["O", 0.6281, 0.1596, 0.3459], ["Mg", 0.8217, 0.5694, 0.8583], ["O", 0.4928, 0.796, 0.4564], ["Mg", 0.7151, 0.0514, 0.364], ["O", 0.4061, 0.2362, 0.3744], ["O", 0.7594, 0.094, 0.4317], ["O", 0.8878, 0.5816, 0.2767], ["Mg", 0.0086, 0.5774, 0.5057], ["O", 0.3432, 0.1765, 0.7397], ["O", 0.0102, 0.2634, 0.5144], ["O", 0.263, 0.2688, 0.5455], ["O", 0.0725, 0.9586, 0.8047], ["O", 0.1459, 0.8201, 0.7319], ["O", 0.2173, 0.0461, 0.6224], ["O", 0.5132, 0.1692, 0.4644], ["Sr", 0.7781, 0.3343, 0.7298], ["O", 0.9928, 0.4105, 0.3643], ["O", 0.931, 0.3382, 0.8042], ["Sr", 0.7244, 0.341, 0.283], ["O", 0.2291, 0.3255, 0.3323], ["O", 0.7359, 0.5195, 0.705], ["Mg", 0.5351, 0.4094, 0.3465], ["O", 0.3192, 0.3855, 0.6514], ["Sr", 0.3892, 0.1418, 0.5514], ["Mg", 0.2, 0.3815, 0.512], ["Mg", 0.6005, 0.7093, 0.3336], ["Mg", 0.197, 0.8734, 0.35], ["H", 0.6902, 0.1157, 0.2084], ["H", 0.1486, 0.4717, 0.2066], ["H", 0.8242, 0.7473, 0.1863], ["H", 0.0221, 0.1004, 0.2043], ["H", 0.2772, 0.0669, 0.9194], ["H", 0.8403, 0.4133, 0.924], ["H", 0.1664, 0.3949, 0.9267], ["H", 0.6029, 0.2031, 0.9185]]}, "structure_after_r2scan": {"lattice_angstrom": [[11.424, 0.0, 0.0], [-5.712, 9.894, 0.0], [0.0, 0.0, 27.561]], "sites_fractional": [["W", 0.0789, 0.6458, 0.0608], ["Se", 0.7447, 0.3111, 0.0021], ["Se", 0.745, 0.3117, 0.1224], ["W", 0.2442, 0.978, 0.0616], ["Se", 0.9107, 0.6456, 0.0002], ["Se", 0.9127, 0.6439, 0.1211], ["W", 0.0777, 0.1437, 0.0624], ["Se", 0.7447, 0.8113, 0.9995], ["Se", 0.7423, 0.8124, 0.1214], ["W", 0.2456, 0.4781, 0.0616], ["Se", 0.9136, 0.1458, 0.0007], ["Se", 0.91, 0.1441, 0.1222], ["W", 0.4112, 0.8105, 0.061], ["Se", 0.0786, 0.4781, 0.0009], ["Se", 0.0787, 0.4794, 0.1216], ["W", 0.4128, 0.312, 0.0627], ["Se", 0.0765, 0.9776, 0.0013], ["Se", 0.0771, 0.9758, 0.1225], ["W", 0.5782, 0.6458, 0.061], ["Se", 0.2457, 0.3093, 0.0022], ["Se", 0.2452, 0.3118, 0.123], ["W", 0.7449, 0.9781, 0.0606], ["Se", 0.4108, 0.6438, 0.0003], ["Se", 0.4119, 0.6451, 0.1222], ["W", 0.5775, 0.1441, 0.062], ["Se", 0.2451, 0.8128, 0.0002], ["Se", 0.2452, 0.8112, 0.1218], ["W", 0.7447, 0.4787, 0.0615], ["Se", 0.4119, 0.1459, 0.0018], ["Se", 0.4111, 0.1438, 0.1229], ["W", 0.9096, 0.8111, 0.0614], ["Se", 0.5779, 0.4777, 0.001], ["Se", 0.58, 0.4812, 0.1227], ["W", 0.9121, 0.3115, 0.0617], ["Se", 0.5777, 0.9782, 0.0005], ["Se", 0.5778, 0.9764, 0.1218], ["Mg", 0.0564, 0.995, 0.6452], ["O", 0.0244, 0.0892, 0.2355], ["O", 0.3767, 0.9362, 0.3845], ["O", 0.502, 0.5518, 0.3547], ["O", 0.7251, 0.4911, 0.3721], ["Mg", 0.6405, 0.0287, 0.7362], ["Mg", 0.9148, 0.9596, 0.7711], ["Sr", 0.0423, 0.3714, 0.5977], ["Sr", 0.3734, 0.9639, 0.6708], ["Mg", 0.1818, 0.0207, 0.7423], ["Sr", 0.7817, 0.3423, 0.4116], ["O", 0.5877, 0.8787, 0.3343], ["O", 0.0217, 0.5728, 0.5832], ["Mg", 0.7741, 0.3136, 0.8429], ["O", 0.8864, 0.4153, 0.4863], ["O", 0.1029, 0.9719, 0.3473], ["O", 0.4873, 0.8433, 0.7478], ["Mg", 0.2994, 0.7948, 0.7724], ["O", 0.8362, 0.0747, 0.7314], ["Sr", 0.0557, 0.8929, 0.2631], ["Sr", 0.6571, 0.6165, 0.4267], ["O", 0.0462, 0.1602, 0.6328], ["Sr", 0.0738, 0.6214, 0.6719], ["O", 0.7288, 0.6504, 0.887], ["O", 0.1967, 0.67, 0.4644], ["Sr", 0.0595, 0.854, 0.443], ["O", 0.8101, 0.7518, 0.7786], ["O", 0.2902, 0.4455, 0.4436], ["Sr", 0.7743, 0.9341, 0.2531], ["O", 0.0568, 0.7093, 0.3727], ["Sr", 0.1091, 0.817, 0.5739], ["O", 0.2543, 0.5993, 0.7805], ["O", 0.6019, 0.725, 0.6236], ["O", 0.1372, 0.2601, 0.7627], ["Sr", 0.481, 0.5147, 0.8816], ["O", 0.6817, 0.145, 0.7966], ["Mg", 0.2404, 0.2343, 0.6169], ["Sr", 0.3909, 0.2852, 0.4581], ["O", 0.2227, 0.9665, 0.5085], ["O", 0.3325, 0.5666, 0.539], ["Mg", 0.4389, 0.7997, 0.3815], ["O", 0.8828, 0.0639, 0.3324], ["Sr", 0.3963, 0.6066, 0.6827], ["Sr", 0.391, 0.9254, 0.4731], ["Sr", 0.127, 0.6163, 0.2919], ["O", 0.2183, 0.4213, 0.8948], ["Mg", 0.3451, 0.6263, 0.4707], ["O", 0.2975, 0.7332, 0.6459], ["O", 0.7136, 0.1274, 0.2412], ["Sr", 0.028, 0.266, 0.2923], ["Mg", 0.6806, 0.5523, 0.7695], ["O", 0.2154, 0.0364, 0.8991], ["O", 0.7212, 0.4353, 0.8106], ["Mg", 0.1702, 0.8937, 0.8513], ["Sr", 0.1375, 0.176, 0.8538], ["Mg", 0.1102, 0.4163, 0.7624], ["Mg", 0.8593, 0.1526, 0.798], ["O", 0.9239, 0.8497, 0.6071], ["O", 0.9486, 0.7051, 0.5103], ["Sr", 0.4821, 0.493, 0.5758], ["O", 0.5031, 0.0118, 0.5885], ["O", 0.8112, 0.2206, 0.5973], ["O", 0.8345, 0.8501, 0.43], ["O", 0.6165, 0.5227, 0.506], ["Mg", 0.8805, 0.6432, 0.3417], ["Sr", 0.4866, 0.9865, 0.2876], ["O", 0.0052, 0.9603, 0.7106], ["Mg", 0.4947, 0.1314, 0.3909], ["Mg", 0.3153, 0.4828, 0.3736], ["Mg", 0.1182, 0.5895, 0.3989], ["Sr", 0.7933, 0.0074, 0.6134], ["Sr", 0.7777, 0.7545, 0.5375], ["Sr", 0.5213, 0.3389, 0.6821], ["Mg", 0.6406, 0.1833, 0.6209], ["Mg", 0.0005, 0.7767, 0.7781], ["O", 0.1472, 0.1319, 0.435], ["O", 0.8824, 0.4534, 0.8955], ["O", 0.3715, 0.3154, 0.8351], ["O", 0.5878, 0.3195, 0.6019], ["Sr", 0.7774, 0.4667, 0.5491], ["Mg", 0.4594, 0.6752, 0.7848], ["O", 0.5901, 0.4287, 0.2716], ["O", 0.2455, 0.8606, 0.281], ["O", 0.7732, 0.958, 0.5262], ["O", 0.8466, 0.9992, 0.8333], ["Sr", 0.4639, 0.1734, 0.8184], ["O", 0.1805, 0.4686, 0.2396], ["O", 0.3419, 0.9093, 0.8307], ["Mg", 0.719, 0.9223, 0.4559], ["Sr", 0.0593, 0.0766, 0.5173], ["O", 0.0273, 0.7024, 0.8386], ["Mg", 0.2188, 0.162, 0.3661], ["Sr", 0.7831, 0.1811, 0.5112], ["O", 0.5905, 0.6897, 0.2541], ["Sr", 0.0288, 0.2553, 0.42], ["Mg", 0.7457, 0.7952, 0.8448], ["Mg", 0.7343, 0.6283, 0.2584], ["Sr", 0.1132, 0.5493, 0.858], ["O", 0.6088, 0.145, 0.6904], ["Mg", 0.0191, 0.1995, 0.7022], ["O", 0.2826, 0.6328, 0.361], ["O", 0.5481, 0.7339, 0.846], ["Mg", 0.3369, 0.3338, 0.767], ["O", 0.6243, 0.1821, 0.8884], ["O", 0.0322, 0.3949, 0.6966], ["Sr", 0.7821, 0.7402, 0.6801], ["Sr", 0.4484, 0.7813, 0.5799], ["Sr", 0.3991, 0.4718, 0.2625], ["O", 0.494, 0.5321, 0.7537], ["O", 0.8513, 0.7811, 0.2122], ["Mg", 0.9119, 0.9281, 0.3634], ["O", 0.8087, 0.7669, 0.3199], ["Sr", 0.5645, 0.9516, 0.8531], ["O", 0.6399, 0.1696, 0.344], ["Mg", 0.8378, 0.583, 0.8607], ["O", 0.5131, 0.7915, 0.4481], ["Mg", 0.7256, 0.0591, 0.3608], ["O", 0.4158, 0.2401, 0.3733], ["O", 0.7764, 0.1014, 0.4285], ["O", 0.9026, 0.5983, 0.2746], ["Mg", 0.0374, 0.5849, 0.5071], ["O", 0.3602, 0.18, 0.7406], ["O", 0.0342, 0.2687, 0.5136], ["O", 0.2863, 0.2742, 0.5456], ["O", 0.0895, 0.9685, 0.8049], ["O", 0.166, 0.8247, 0.7332], ["O", 0.2413, 0.0569, 0.6249], ["O", 0.5308, 0.1698, 0.4623], ["Sr", 0.8005, 0.3443, 0.7323], ["O", 0.9911, 0.4134, 0.3611], ["O", 0.9526, 0.3512, 0.808], ["Sr", 0.7509, 0.3557, 0.2851], ["O", 0.2206, 0.3184, 0.3351], ["O", 0.7542, 0.5263, 0.706], ["Mg", 0.5461, 0.4076, 0.3416], ["O", 0.3583, 0.3971, 0.6505], ["Sr", 0.4091, 0.1408, 0.5541], ["Mg", 0.225, 0.3871, 0.5109], ["Mg", 0.6123, 0.7233, 0.3231], ["Mg", 0.2096, 0.8794, 0.3491], ["H", 0.7202, 0.1428, 0.2066], ["H", 0.1647, 0.4735, 0.2056], ["H", 0.882, 0.7446, 0.1872], ["H", 0.0431, 0.1067, 0.2015], ["H", 0.29, 0.0642, 0.9207], ["H", 0.8373, 0.4131, 0.9252], ["H", 0.1857, 0.4094, 0.9276], ["H", 0.6184, 0.2117, 0.9204]]}, "definitions": "The barrier for holes is the channel's valence edge less the insulator's, and that for electrons is the insulator's conduction edge less the channel's. By our own rule, the glass's valence edge passes over one filled level for every 20 anions, which in oxides usually puts it 0.2 to 0.7 eV under the highest, and with nitrogen can put it further. Its conduction edge passes over up to as many empty levels that are spread over fewer than ten atoms.", "run_times": ["r²SCAN and HSE06 on the channel in our DFT code, 2 runs (3 to 12 atoms): 24 to 45 s each on 16 vCPUs (AMD EPYC, Intel Xeon).", "melt, quench and vibrations of the glass with PET-MAD, 6 runs (116 atoms): 2,060 to 2,735 s each on 4 vCPUs (AMD EPYC).", "r²SCAN relaxation of the glass in our DFT code, 6 runs (116 atoms): 131 to 851 s each on 16 vCPUs (AMD EPYC).", "levels of the glass in our DFT code, once with HSE06 and twice with dielectric-dependent PBE0, 6 runs (116 atoms): 345 to 571 s each on 16 vCPUs (AMD EPYC, Intel Xeon).", "melt and quench of the film with PET-MAD, 16 runs (148 atoms): 2,002 to 3,001 s each on 4 vCPUs (AMD EPYC).", "relaxation of the sheet on the film with PET-MAD and D3, 16 runs (184 atoms): 338 to 1,171 s each on 4 vCPUs (AMD EPYC, Intel Xeon).", "r²SCAN+rVV10 relaxation of the stack in our DFT code, 16 runs (184 atoms): 111 to 440 s each on 16 vCPUs (AMD EPYC, Intel Xeon)."]}